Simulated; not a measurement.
{"material": "amorphous Si₀.₉Al₀.₁O₁.₉₅ on GaSb", "family": "amorphous insulators on silicon, germanium and other cubic channels", "design": {"channel": "GaSb", "host": "Si", "guest": "Al", "share": 0.1, "nitrogen": 0}, "what": "one periodic stack of amorphous Si₀.₉Al₀.₁O₁.₉₅ and GaSb(001), with two interfaces", "formula": "Al6Ga48O129Sb40Si54", "method": "A stack is periodic, with two abrupt interfaces on GaSb(001), and has no native oxide, interlayer, hydrogen or fixed charge. Both of the channel's faces end in Ga. The insulator has just enough extra anions to take the electrons of the faces' cut bonds. The insulator was melted and quenched between the faces by the learned potential PET-MAD, with every mass set to 25 u, under restraints that keep the channel whole, its back bonds free of anions, the anions apart and the film unpolarised. Then r²SCAN relaxed it for up to about eight steps at one k-point, with the channel's inner planes held, and lined up the two sides by the potentials at their atoms. The insulator's edges are medians over 6 cells of the glass alone, which PET-MAD quenched and r²SCAN relaxed. They are from PBE0 with 1/ε∞ of exact exchange, in one snapshot of PET-MAD's zero-point and 300 K vibrations. The channel's edges are HSE06's at r²SCAN's lattice, with the valence edge raised as spin–orbit coupling raises r²SCAN's. The code is our DFT code, but for the channel's lattice and spin–orbit shift and the glass's ε∞, which are VASP's.", "check_against_measurements": {"summary": "This method failed its check, against internal photoemission from one group on 12 channels and photoemission from seven groups on silicon. Between channels, a change in the insulator's conduction edge over the channel's valence edge was 0.68 eV off (root mean square), where 0.5 was allowed and predicting no change gives 0.70. A change of insulator was 0.69 eV off for electrons, against 0.64, and 0.87 for holes, against 0.92. Without silica, both were about twice as far off as predicting no change. Against internal photoemission, the conduction edges of insulators other than silica lay 0.5 eV too low on silicon, on average, and 0.5 eV too high on germanium. Barriers for holes were 0.7 eV too high on average, and Al₂O₃'s and HfO₂'s on silicon 0.9 to 2.3 eV too high. Nine of the alloy channels weren't compared, SiGe among them. The channel's gap, which the barrier for electrons subtracts, is unchecked, as are the density, the permittivity and the bonds.", "properties": {}}, "caveats": ["The potential feels no long-range field, and it sets where the ions near the interface end up, and so the interface's dipole. Melting eight pairs again in r²SCAN moved their mean barriers by up to 0.7 eV, and the standard errors leave that out.", "A stack has a gap if r²SCAN gives it over 0.3 eV at its one k-point. The others are averaged in, and the mean is unsound if they are the majority.", "By our own rule, a cell is partly crystallised if its cations' strongest Bragg peak is over half a perfect crystal's. Glassy ones have 0.15 to 0.4 of it, and some lie between.", "The hybrid's gaps of these glasses can miss those of real films by about 2 eV either way. Silica's is 9.9 eV against a measured 8.9 (Afanas'ev and Stesmans, 2000)."], "this_stack": {"electron_barrier_ev": 4.484, "hole_barrier_ev": 4.32, "r2scan_gap_at_one_k_point_ev": 0.047}, "mean_of_all_stacks": {"electron_barrier_ev": 4.138, "hole_barrier_ev": 4.665, "percent_with_a_gap": 60.0}, "partly_crystallised": false, "strongest_bragg_peak_of_the_cations": 0.164, "mean_atom_of_the_channel_faces": {"bonds_to_insulator_anions": 1.875, "bonds_to_insulator_cations": 0.125, "bonds_along_the_face": 0.125, "share_with_under_four_bonds": 0.188}, "largest_force_left_ev_angstrom": 0.026, "quench_ps": 13.8, "structure_from_learned_potential": {"lattice_angstrom": [[12.272, 0.0, 0.0], [0.0, 12.272, 0.0], [0.0, 0.0, 34.678]], "sites_fractional": [["Ga", 0.9791, 0.9579, 0.4538], ["Ga", 0.2816, 0.2674, 0.4379], ["Ga", 0.0243, 0.5274, 0.432], ["Ga", 0.2293, 0.7317, 0.4426], ["Ga", 0.5142, 0.0004, 0.4403], ["Ga", 0.7745, 0.2623, 0.4416], ["Ga", 0.4785, 0.4795, 0.4262], ["Ga", 0.7758, 0.7658, 0.4449], ["Sb", 0.131, 0.3709, 0.3975], ["Sb", 0.3817, 0.1204, 0.3962], ["Sb", 0.1235, 0.8786, 0.4014], ["Sb", 0.3705, 0.6352, 0.395], ["Sb", 0.636, 0.3695, 0.3964], ["Sb", 0.8854, 0.1126, 0.404], ["Sb", 0.6369, 0.8718, 0.3988], ["Sb", 0.8736, 0.6308, 0.3951], ["Ga", 0.9976, 0.2452, 0.3555], ["Ga", 0.2492, 0.9995, 0.3547], ["Ga", 0.004, 0.7548, 0.3539], ["Ga", 0.2505, 0.4999, 0.3526], ["Ga", 0.5003, 0.2477, 0.3529], ["Ga", 0.7536, 0.0021, 0.3552], ["Ga", 0.5069, 0.7563, 0.3538], ["Ga", 0.7538, 0.5021, 0.3526], ["Sb", 0.125, 0.125, 0.3097], ["Sb", 0.375, 0.375, 0.3097], ["Sb", 0.125, 0.625, 0.3097], ["Sb", 0.375, 0.875, 0.3097], ["Sb", 0.625, 0.125, 0.3097], ["Sb", 0.875, 0.375, 0.3097], ["Sb", 0.625, 0.625, 0.3097], ["Sb", 0.875, 0.875, 0.3097], ["Ga", 0.0, 0.0, 0.2654], ["Ga", 0.25, 0.25, 0.2654], ["Ga", 0.0, 0.5, 0.2654], ["Ga", 0.25, 0.75, 0.2654], ["Ga", 0.5, 0.0, 0.2654], ["Ga", 0.75, 0.25, 0.2654], ["Ga", 0.5, 0.5, 0.2654], ["Ga", 0.75, 0.75, 0.2654], ["Sb", 0.125, 0.375, 0.2212], ["Sb", 0.375, 0.125, 0.2212], ["Sb", 0.125, 0.875, 0.2212], ["Sb", 0.375, 0.625, 0.2212], ["Sb", 0.625, 0.375, 0.2212], ["Sb", 0.875, 0.125, 0.2212], ["Sb", 0.625, 0.875, 0.2212], ["Sb", 0.875, 0.625, 0.2212], ["Ga", 0.0, 0.25, 0.1769], ["Ga", 0.25, 0.0, 0.1769], ["Ga", 0.0, 0.75, 0.1769], ["Ga", 0.25, 0.5, 0.1769], ["Ga", 0.5, 0.25, 0.1769], ["Ga", 0.75, 0.0, 0.1769], ["Ga", 0.5, 0.75, 0.1769], ["Ga", 0.75, 0.5, 0.1769], ["Sb", 0.125, 0.125, 0.1327], ["Sb", 0.375, 0.375, 0.1327], ["Sb", 0.125, 0.625, 0.1327], ["Sb", 0.375, 0.875, 0.1327], ["Sb", 0.625, 0.125, 0.1327], ["Sb", 0.875, 0.375, 0.1327], ["Sb", 0.625, 0.625, 0.1327], ["Sb", 0.875, 0.875, 0.1327], ["Ga", 0.0055, 0.9943, 0.09], ["Ga", 0.257, 0.2489, 0.0873], ["Ga", 0.9977, 0.5007, 0.0895], ["Ga", 0.2469, 0.7542, 0.0884], ["Ga", 0.5098, 0.9933, 0.0878], ["Ga", 0.7468, 0.2524, 0.0886], ["Ga", 0.5012, 0.5006, 0.0828], ["Ga", 0.7496, 0.7444, 0.0863], ["Sb", 0.1281, 0.3853, 0.0473], ["Sb", 0.3875, 0.12, 0.0456], ["Sb", 0.1054, 0.8552, 0.0452], ["Sb", 0.3646, 0.6387, 0.0403], ["Sb", 0.6552, 0.3904, 0.0405], ["Sb", 0.8633, 0.108, 0.0507], ["Sb", 0.6363, 0.8755, 0.0412], ["Sb", 0.89, 0.6271, 0.0428], ["Ga", 0.0081, 0.2277, 0.018], ["Ga", 0.2186, 0.0108, 0.0147], ["Ga", 0.0382, 0.6614, 0.9786], ["Ga", 0.1989, 0.5481, 0.9983], ["Ga", 0.5264, 0.2545, 0.0051], ["Ga", 0.8057, 0.963, 0.9921], ["Ga", 0.4647, 0.8022, 0.9986], ["Ga", 0.8209, 0.5019, 0.9812], ["O", 0.2795, 0.4203, 0.8116], ["Si", 0.5503, 0.4556, 0.645], ["Si", 0.6913, 0.1303, 0.9401], ["O", 0.1383, 0.0694, 0.7762], ["O", 0.4244, 0.9792, 0.5895], ["O", 0.6464, 0.0586, 0.9041], ["O", 0.6053, 0.9506, 0.6402], ["Al", 0.4771, 0.2047, 0.916], ["O", 0.7389, 0.4688, 0.7097], ["Si", 0.9143, 0.4866, 0.7871], ["O", 0.938, 0.9857, 0.9654], ["O", 0.5246, 0.7662, 0.5971], ["Si", 0.3374, 0.9896, 0.9417], ["Si", 0.4128, 0.3821, 0.7029], ["O", 0.5808, 0.7613, 0.6717], ["Si", 0.1459, 0.1621, 0.9574], ["Si", 0.9484, 0.7362, 0.5585], ["O", 0.2178, 0.0352, 0.9582], ["O", 0.1795, 0.4226, 0.7435], ["O", 0.4453, 0.2552, 0.6968], ["Si", 0.2584, 0.7601, 0.6648], ["O", 0.7203, 0.3017, 0.8658], ["Si", 0.2146, 0.1742, 0.5955], ["O", 0.3686, 0.843, 0.8344], ["Si", 0.6429, 0.7161, 0.7852], ["Si", 0.2472, 0.7011, 0.7533], ["O", 0.2922, 0.2585, 0.6181], ["O", 0.8605, 0.4596, 0.6472], ["O", 0.9511, 0.892, 0.8938], ["O", 0.6872, 0.046, 0.8322], ["O", 0.6657, 0.3936, 0.6433], ["O", 0.0284, 0.6793, 0.527], ["Al", 0.3105, 0.5148, 0.5548], ["O", 0.4961, 0.9346, 0.7838], ["O", 0.0711, 0.9619, 0.837], ["O", 0.6907, 0.6766, 0.8259], ["O", 0.2626, 0.4687, 0.9593], ["O", 0.8273, 0.0106, 0.5284], ["O", 0.0258, 0.3583, 0.679], ["O", 0.0341, 0.5735, 0.6625], ["O", 0.892, 0.8541, 0.8186], ["O", 0.2727, 0.0384, 0.8373], ["Si", 0.2352, 0.462, 0.8529], ["Si", 0.3303, 0.3827, 0.6265], ["O", 0.0521, 0.7475, 0.8481], ["O", 0.5996, 0.1002, 0.4661], ["Si", 0.4429, 0.4554, 0.9031], ["Si", 0.0102, 0.3221, 0.5797], ["O", 0.8234, 0.7077, 0.548], ["Si", 0.147, 0.0617, 0.8232], ["O", 0.4893, 0.5321, 0.9372], ["O", 0.3282, 0.8019, 0.763], ["Si", 0.8632, 0.7901, 0.6975], ["Si", 0.6372, 0.8823, 0.677], ["O", 0.8488, 0.3511, 0.4733], ["O", 0.4046, 0.6202, 0.5593], ["Si", 0.3981, 0.3276, 0.4981], ["O", 0.0442, 0.7911, 0.9526], ["O", 0.7225, 0.6708, 0.48], ["Si", 0.0927, 0.2515, 0.8778], ["Si", 0.3218, 0.3543, 0.9647], ["Si", 0.5404, 0.0114, 0.7494], ["O", 0.2991, 0.2427, 0.4889], ["Si", 0.1453, 0.1195, 0.7336], ["Al", 0.8089, 0.6894, 0.9366], ["Si", 0.728, 0.0461, 0.557], ["O", 0.5293, 0.7369, 0.9583], ["Al", 0.946, 0.2241, 0.6831], ["O", 0.9985, 0.5567, 0.8127], ["O", 0.0368, 0.4272, 0.6062], ["O", 0.5134, 0.7297, 0.7913], ["Si", 0.3693, 0.0269, 0.5516], ["Si", 0.0908, 0.6472, 0.8214], ["O", 0.852, 0.5786, 0.7626], ["O", 0.9698, 0.8637, 0.5555], ["O", 0.2227, 0.7186, 0.7076], ["Si", 0.8928, 0.4286, 0.5073], ["O", 0.8302, 0.421, 0.8148], ["O", 0.6537, 0.6312, 0.75], ["Si", 0.9485, 0.8743, 0.9406], ["O", 0.6224, 0.6316, 0.5451], ["O", 0.308, 0.5873, 0.7618], ["O", 0.1776, 0.0776, 0.6255], ["O", 0.3424, 0.0804, 0.6718], ["Si", 0.7347, 0.0917, 0.7921], ["Si", 0.9057, 0.1238, 0.6075], ["O", 0.1248, 0.6245, 0.4587], ["O", 0.7953, 0.715, 0.8887], ["O", 0.6992, 0.6021, 0.9529], ["O", 0.9757, 0.6899, 0.6009], ["O", 0.3122, 0.4064, 0.6729], ["O", 0.1163, 0.2457, 0.5766], ["Si", 0.7518, 0.3187, 0.8198], ["O", 0.4027, 0.3361, 0.9243], ["O", 0.4064, 0.0981, 0.9341], ["O", 0.4337, 0.0797, 0.7391], ["O", 0.2556, 0.1922, 0.7288], ["O", 0.2375, 0.2555, 0.9662], ["O", 0.769, 0.8708, 0.6814], ["O", 0.1177, 0.1273, 0.0042], ["O", 0.1402, 0.1677, 0.9101], ["O", 0.9845, 0.0631, 0.5759], ["Si", 0.5623, 0.1501, 0.5078], ["Si", 0.2299, 0.0171, 0.6629], ["O", 0.6329, 0.0967, 0.7628], ["Si", 0.5901, 0.3228, 0.855], ["O", 0.9632, 0.3642, 0.5386], ["Si", 0.0953, 0.5888, 0.5045], ["O", 0.0433, 0.2063, 0.7244], ["O", 0.5123, 0.459, 0.6899], ["Si", 0.8345, 0.8785, 0.7775], ["O", 0.5197, 0.2744, 0.5005], ["Si", 0.3816, 0.8415, 0.4997], ["Si", 0.6813, 0.7336, 0.8678], ["O", 0.8167, 0.2792, 0.6859], ["O", 0.178, 0.5787, 0.8466], ["O", 0.4109, 0.3485, 0.9979], ["Si", 0.5045, 0.7023, 0.6405], ["Si", 0.7619, 0.5848, 0.7292], ["O", 0.4629, 0.3887, 0.6196], ["O", 0.8598, 0.381, 0.9543], ["O", 0.2769, 0.1163, 0.5603], ["Si", 0.371, 0.1535, 0.7088], ["O", 0.6206, 0.3394, 0.8092], ["O", 0.3769, 0.9114, 0.9766], ["Si", 0.5082, 0.6943, 0.5544], ["O", 0.1012, 0.1793, 0.8386], ["O", 0.3922, 0.3858, 0.4529], ["O", 0.9636, 0.3976, 0.7588], ["O", 0.461, 0.0815, 0.5237], ["O", 0.9006, 0.832, 0.7403], ["O", 0.6439, 0.9485, 0.5613], ["O", 0.9132, 0.6028, 0.9528], ["O", 0.7122, 0.8266, 0.7752], ["O", 0.8286, 0.8216, 0.9562], ["O", 0.1619, 0.3646, 0.872], ["O", 0.969, 0.2843, 0.8918], ["Si", 0.2855, 0.4577, 0.7668], ["Si", 0.3606, 0.9563, 0.858], ["Si", 0.7694, 0.3948, 0.6724], ["O", 0.8081, 0.1866, 0.9315], ["O", 0.2709, 0.469, 0.5998], ["O", 0.5425, 0.4327, 0.8744], ["O", 0.9462, 0.1153, 0.6516], ["Si", 0.6146, 0.9906, 0.8655], ["O", 0.3767, 0.7105, 0.6519], ["Al", 0.5495, 0.9202, 0.5965], ["O", 0.7826, 0.0846, 0.5977], ["O", 0.425, 0.8985, 0.4607], ["Si", 0.0343, 0.6941, 0.6428], ["O", 0.3893, 0.3986, 0.7478], ["O", 0.1924, 0.5363, 0.5265], ["Si", 0.9904, 0.8637, 0.8501], ["O", 0.8088, 0.6698, 0.6978], ["O", 0.3172, 0.9282, 0.5264], ["O", 0.2959, 0.747, 0.4879], ["O", 0.6664, 0.1505, 0.5363], ["O", 0.5887, 0.2188, 0.9498], ["O", 0.3371, 0.4931, 0.8805], ["O", 0.1399, 0.6984, 0.7811], ["Si", 0.5749, 0.6343, 0.9361], ["O", 0.6451, 0.8621, 0.8664], ["O", 0.7926, 0.2095, 0.7979], ["O", 0.9115, 0.2549, 0.5989], ["O", 0.9702, 0.7812, 0.6699], ["O", 0.0107, 0.2313, 0.9619], ["O", 0.3194, 0.9271, 0.9012], ["O", 0.4836, 0.0053, 0.8604], ["Si", 0.9543, 0.9863, 0.5392], ["O", 0.3817, 0.4139, 0.5305], ["O", 0.8864, 0.8478, 0.4609], ["O", 0.5123, 0.2263, 0.8687], ["O", 0.9947, 0.5028, 0.4868], ["Si", 0.9907, 0.4571, 0.6484], ["Al", 0.0663, 0.3565, 0.7298], ["Si", 0.7406, 0.6314, 0.5238], ["O", 0.4858, 0.7896, 0.523], ["O", 0.1613, 0.7225, 0.6361], ["Si", 0.9071, 0.2746, 0.9337], ["O", 0.5853, 0.9368, 0.7151], ["O", 0.1466, 0.0288, 0.6998], ["O", 0.5504, 0.5824, 0.6312], ["O", 0.8254, 0.0102, 0.7741], ["O", 0.0243, 0.0078, 0.5002], ["Si", 0.426, 0.8266, 0.7928], ["O", 0.6965, 0.0529, 0.9767], ["O", 0.5873, 0.6674, 0.8912], ["O", 0.261, 0.8906, 0.6593], ["O", 0.799, 0.5091, 0.523]]}, "structure_after_r2scan": {"lattice_angstrom": [[12.272, 0.0, 0.0], [0.0, 12.272, 0.0], [0.0, 0.0, 34.678]], "sites_fractional": [["Ga", 0.9677, 0.9587, 0.4544], ["Ga", 0.2739, 0.2678, 0.4375], ["Ga", 0.0146, 0.5272, 0.4321], ["Ga", 0.2209, 0.7298, 0.4423], ["Ga", 0.5037, 0.0011, 0.4412], ["Ga", 0.7682, 0.2649, 0.439], ["Ga", 0.4724, 0.4807, 0.4272], ["Ga", 0.7675, 0.7663, 0.445], ["Sb", 0.1248, 0.373, 0.398], ["Sb", 0.376, 0.1216, 0.3963], ["Sb", 0.1171, 0.8796, 0.4027], ["Sb", 0.3664, 0.6362, 0.3955], ["Sb", 0.6286, 0.3715, 0.3956], ["Sb", 0.88, 0.1127, 0.4042], ["Sb", 0.6306, 0.8754, 0.3997], ["Sb", 0.868, 0.6331, 0.3949], ["Ga", 0.9952, 0.2438, 0.3555], ["Ga", 0.2453, 0.9968, 0.3549], ["Ga", 0.0029, 0.755, 0.3542], ["Ga", 0.249, 0.4985, 0.3529], ["Ga", 0.4971, 0.2459, 0.3526], ["Ga", 0.7505, 0.001, 0.3552], ["Ga", 0.5059, 0.7562, 0.3542], ["Ga", 0.7521, 0.5016, 0.3524], ["Sb", 0.125, 0.125, 0.3097], ["Sb", 0.375, 0.375, 0.3097], ["Sb", 0.125, 0.625, 0.3097], ["Sb", 0.375, 0.875, 0.3097], ["Sb", 0.625, 0.125, 0.3097], ["Sb", 0.875, 0.375, 0.3097], ["Sb", 0.625, 0.625, 0.3097], ["Sb", 0.875, 0.875, 0.3097], ["Ga", 0.0, 0.0, 0.2654], ["Ga", 0.25, 0.25, 0.2654], ["Ga", 0.0, 0.5, 0.2654], ["Ga", 0.25, 0.75, 0.2654], ["Ga", 0.5, 0.0, 0.2654], ["Ga", 0.75, 0.25, 0.2654], ["Ga", 0.5, 0.5, 0.2654], ["Ga", 0.75, 0.75, 0.2654], ["Sb", 0.125, 0.375, 0.2212], ["Sb", 0.375, 0.125, 0.2212], ["Sb", 0.125, 0.875, 0.2212], ["Sb", 0.375, 0.625, 0.2212], ["Sb", 0.625, 0.375, 0.2212], ["Sb", 0.875, 0.125, 0.2212], ["Sb", 0.625, 0.875, 0.2212], ["Sb", 0.875, 0.625, 0.2212], ["Ga", 0.0, 0.25, 0.1769], ["Ga", 0.25, 0.0, 0.1769], ["Ga", 0.0, 0.75, 0.1769], ["Ga", 0.25, 0.5, 0.1769], ["Ga", 0.5, 0.25, 0.1769], ["Ga", 0.75, 0.0, 0.1769], ["Ga", 0.5, 0.75, 0.1769], ["Ga", 0.75, 0.5, 0.1769], ["Sb", 0.125, 0.125, 0.1327], ["Sb", 0.375, 0.375, 0.1327], ["Sb", 0.125, 0.625, 0.1327], ["Sb", 0.375, 0.875, 0.1327], ["Sb", 0.625, 0.125, 0.1327], ["Sb", 0.875, 0.375, 0.1327], ["Sb", 0.625, 0.625, 0.1327], ["Sb", 0.875, 0.875, 0.1327], ["Ga", 0.0022, 0.9963, 0.0911], ["Ga", 0.2564, 0.25, 0.0868], ["Ga", 0.9963, 0.5031, 0.0895], ["Ga", 0.2445, 0.7536, 0.0891], ["Ga", 0.5087, 0.9942, 0.088], ["Ga", 0.7418, 0.2597, 0.0893], ["Ga", 0.4974, 0.5057, 0.0827], ["Ga", 0.7491, 0.7456, 0.0867], ["Sb", 0.1259, 0.386, 0.0465], ["Sb", 0.3858, 0.1183, 0.044], ["Sb", 0.0963, 0.8514, 0.0461], ["Sb", 0.3576, 0.6379, 0.0398], ["Sb", 0.6503, 0.3924, 0.0383], ["Sb", 0.8636, 0.1172, 0.0531], ["Sb", 0.6313, 0.8728, 0.0412], ["Sb", 0.8873, 0.6305, 0.0418], ["Ga", 0.0071, 0.2288, 0.0179], ["Ga", 0.213, 0.0082, 0.0159], ["Ga", 0.0343, 0.6513, 0.9706], ["Ga", 0.1938, 0.5454, 0.997], ["Ga", 0.5253, 0.2505, 0.0012], ["Ga", 0.7866, 0.9834, 0.0001], ["Ga", 0.4618, 0.7964, 0.999], ["Ga", 0.8116, 0.494, 0.9792], ["O", 0.2687, 0.4227, 0.8114], ["Si", 0.53, 0.4553, 0.6441], ["Si", 0.681, 0.129, 0.939], ["O", 0.1227, 0.0695, 0.7762], ["O", 0.4059, 0.9803, 0.5899], ["O", 0.6374, 0.0469, 0.9057], ["O", 0.5832, 0.9474, 0.6423], ["Al", 0.4658, 0.2006, 0.9133], ["O", 0.7165, 0.463, 0.7104], ["Si", 0.8936, 0.4857, 0.7866], ["O", 0.9028, 0.967, 0.9673], ["O", 0.5059, 0.7672, 0.5972], ["Si", 0.332, 0.9851, 0.9415], ["Si", 0.3924, 0.3856, 0.7018], ["O", 0.5575, 0.7566, 0.6722], ["Si", 0.1423, 0.1574, 0.9582], ["Si", 0.9309, 0.7379, 0.5579], ["O", 0.2139, 0.0309, 0.9596], ["O", 0.1601, 0.4212, 0.7454], ["O", 0.4243, 0.2591, 0.695], ["Si", 0.2366, 0.7613, 0.664], ["O", 0.7056, 0.2954, 0.8654], ["Si", 0.1937, 0.1756, 0.5951], ["O", 0.3527, 0.8371, 0.8346], ["Si", 0.6141, 0.7119, 0.783], ["Si", 0.2235, 0.7032, 0.7526], ["O", 0.2666, 0.262, 0.6187], ["O", 0.8403, 0.4597, 0.6478], ["O", 0.9329, 0.889, 0.8938], ["O", 0.673, 0.0394, 0.8329], ["O", 0.6456, 0.3936, 0.6431], ["O", 0.0124, 0.6819, 0.5267], ["Al", 0.2946, 0.517, 0.5543], ["O", 0.467, 0.9411, 0.784], ["O", 0.0564, 0.9587, 0.837], ["O", 0.6437, 0.6649, 0.8249], ["O", 0.2574, 0.4646, 0.9587], ["O", 0.8088, 0.0105, 0.5292], ["O", 0.0086, 0.3569, 0.6771], ["O", 0.0159, 0.5719, 0.6612], ["O", 0.8763, 0.8501, 0.8188], ["O", 0.2601, 0.0329, 0.8366], ["Si", 0.2222, 0.4621, 0.8525], ["Si", 0.3088, 0.3851, 0.6262], ["O", 0.0356, 0.7443, 0.8491], ["O", 0.5872, 0.0991, 0.468], ["Si", 0.4301, 0.4504, 0.9011], ["Si", 0.9887, 0.3211, 0.5785], ["O", 0.8061, 0.7111, 0.5469], ["Si", 0.134, 0.0573, 0.823], ["O", 0.4825, 0.5193, 0.9361], ["O", 0.2975, 0.8088, 0.763], ["Si", 0.8434, 0.7814, 0.6982], ["Si", 0.6157, 0.8761, 0.6784], ["O", 0.8346, 0.3587, 0.4707], ["O", 0.3883, 0.6227, 0.5589], ["Si", 0.3859, 0.3298, 0.4982], ["O", 0.0276, 0.789, 0.9524], ["O", 0.706, 0.673, 0.4791], ["Si", 0.0872, 0.2477, 0.8785], ["Si", 0.3162, 0.3501, 0.9638], ["Si", 0.5207, 0.0107, 0.7494], ["O", 0.2878, 0.2445, 0.4887], ["Si", 0.1278, 0.1222, 0.7337], ["Al", 0.8064, 0.6618, 0.9272], ["Si", 0.7103, 0.0457, 0.5582], ["O", 0.5399, 0.705, 0.9692], ["Al", 0.928, 0.2243, 0.6831], ["O", 0.9782, 0.5575, 0.8114], ["O", 0.0137, 0.4278, 0.6045], ["O", 0.4855, 0.7343, 0.7845], ["Si", 0.3525, 0.0292, 0.5518], ["Si", 0.0716, 0.6454, 0.8211], ["O", 0.8107, 0.5726, 0.7683], ["O", 0.9533, 0.8654, 0.5558], ["O", 0.201, 0.7186, 0.7067], ["Si", 0.8767, 0.4317, 0.5062], ["O", 0.8295, 0.4047, 0.8159], ["O", 0.6251, 0.631, 0.7467], ["Si", 0.9201, 0.8601, 0.9402], ["O", 0.6059, 0.6344, 0.5446], ["O", 0.2866, 0.5905, 0.7614], ["O", 0.1563, 0.0786, 0.6248], ["O", 0.3211, 0.0824, 0.6707], ["Si", 0.7183, 0.0834, 0.7922], ["Si", 0.8877, 0.1232, 0.6081], ["O", 0.1116, 0.6268, 0.4588], ["O", 0.7825, 0.6873, 0.8796], ["O", 0.6993, 0.574, 0.9474], ["O", 0.9547, 0.6894, 0.6002], ["O", 0.2906, 0.4109, 0.6725], ["O", 0.0953, 0.2455, 0.5755], ["Si", 0.7424, 0.3094, 0.8196], ["O", 0.3893, 0.3304, 0.9218], ["O", 0.4, 0.0945, 0.9342], ["O", 0.4205, 0.0832, 0.7361], ["O", 0.239, 0.193, 0.7288], ["O", 0.2315, 0.2522, 0.9685], ["O", 0.7469, 0.8601, 0.6827], ["O", 0.1127, 0.1228, 0.0054], ["O", 0.1399, 0.1667, 0.9108], ["O", 0.966, 0.0636, 0.5764], ["Si", 0.5477, 0.1514, 0.5089], ["Si", 0.2085, 0.0189, 0.6623], ["O", 0.615, 0.0925, 0.7638], ["Si", 0.577, 0.3178, 0.8524], ["O", 0.941, 0.3609, 0.5374], ["Si", 0.0801, 0.592, 0.5043], ["O", 0.0259, 0.21, 0.7249], ["O", 0.4921, 0.4622, 0.6889], ["Si", 0.8159, 0.8698, 0.778], ["O", 0.5069, 0.2759, 0.5013], ["Si", 0.3666, 0.8446, 0.4996], ["Si", 0.6631, 0.7226, 0.866], ["O", 0.7984, 0.2779, 0.6856], ["O", 0.1584, 0.5753, 0.8462], ["O", 0.4094, 0.3453, 0.9957], ["Si", 0.4826, 0.7011, 0.6398], ["Si", 0.7363, 0.5788, 0.7302], ["O", 0.4417, 0.3866, 0.6197], ["O", 0.8536, 0.3648, 0.9583], ["O", 0.2603, 0.1189, 0.5607], ["Si", 0.3525, 0.156, 0.7072], ["O", 0.6134, 0.335, 0.8073], ["O", 0.3791, 0.9031, 0.974], ["Si", 0.4917, 0.697, 0.5541], ["O", 0.0917, 0.1746, 0.8396], ["O", 0.3834, 0.3881, 0.4532], ["O", 0.9414, 0.4127, 0.7528], ["O", 0.4449, 0.0842, 0.5245], ["O", 0.8815, 0.822, 0.7409], ["O", 0.6264, 0.9481, 0.563], ["O", 0.9112, 0.5822, 0.9482], ["O", 0.6937, 0.8178, 0.7775], ["O", 0.812, 0.7879, 0.9489], ["O", 0.1531, 0.362, 0.8719], ["O", 0.9636, 0.2787, 0.893], ["Si", 0.2681, 0.4602, 0.7666], ["Si", 0.3475, 0.951, 0.8579], ["Si", 0.7491, 0.3931, 0.6724], ["O", 0.8011, 0.1775, 0.9297], ["O", 0.2527, 0.4728, 0.5993], ["O", 0.5259, 0.4276, 0.8709], ["O", 0.9289, 0.1149, 0.6521], ["Si", 0.6039, 0.9814, 0.8664], ["O", 0.3547, 0.7115, 0.651], ["Al", 0.5305, 0.9213, 0.5977], ["O", 0.7648, 0.0821, 0.5992], ["O", 0.4113, 0.9003, 0.4605], ["Si", 0.0138, 0.6928, 0.6419], ["O", 0.3711, 0.4025, 0.7468], ["O", 0.1767, 0.5387, 0.5263], ["Si", 0.9741, 0.8614, 0.8503], ["O", 0.7949, 0.659, 0.6997], ["O", 0.301, 0.9314, 0.526], ["O", 0.2824, 0.7485, 0.4883], ["O", 0.6493, 0.1512, 0.5385], ["O", 0.5801, 0.2216, 0.9455], ["O", 0.3233, 0.4951, 0.8805], ["O", 0.1171, 0.698, 0.7807], ["Si", 0.5721, 0.6176, 0.938], ["O", 0.6379, 0.8538, 0.8665], ["O", 0.7806, 0.1986, 0.7984], ["O", 0.8917, 0.2542, 0.5991], ["O", 0.9488, 0.7772, 0.6698], ["O", 0.0048, 0.2188, 0.962], ["O", 0.3052, 0.9251, 0.9012], ["O", 0.4723, 0.9956, 0.862], ["Si", 0.9363, 0.9876, 0.5395], ["O", 0.3668, 0.4155, 0.5306], ["O", 0.8781, 0.8464, 0.4623], ["O", 0.4994, 0.2202, 0.8658], ["O", 0.981, 0.5047, 0.487], ["Si", 0.9704, 0.4563, 0.6471], ["Al", 0.0479, 0.3609, 0.7279], ["Si", 0.7239, 0.6339, 0.5229], ["O", 0.4704, 0.7938, 0.5233], ["O", 0.1398, 0.7245, 0.6352], ["Si", 0.9008, 0.2639, 0.9343], ["O", 0.5668, 0.9283, 0.7174], ["O", 0.1268, 0.0325, 0.6996], ["O", 0.5283, 0.5816, 0.6297], ["O", 0.8056, 0.0008, 0.7733], ["O", 0.0072, 0.0114, 0.5011], ["Si", 0.4, 0.8299, 0.791], ["O", 0.6801, 0.0702, 0.98], ["O", 0.5746, 0.67, 0.8956], ["O", 0.2391, 0.892, 0.6596], ["O", 0.7831, 0.5121, 0.5222]]}, "definitions": "The barrier for holes is the channel's valence edge less the insulator's, and that for electrons is the insulator's conduction edge less the channel's. By our own rule, the glass's valence edge passes over one filled level for every 20 anions, which in oxides usually puts it 0.2 to 0.7 eV under the highest, and with nitrogen can put it further. Its conduction edge passes over up to as many empty levels that are spread over fewer than ten atoms.", "run_times": ["r²SCAN and HSE06 on the channel's crystal in our DFT code (8 atoms): 64 s on 16 vCPUs (AMD EPYC).", "melt, quench and vibrations of the glass with PET-MAD, 6 runs (118 atoms): 2,426 to 2,746 s each on 4 vCPUs (AMD EPYC).", "r²SCAN relaxation of the glass in our DFT code, 6 runs (118 atoms): 82 to 181 s each on 16 vCPUs (AMD EPYC, Intel Xeon).", "levels of the glass in our DFT code, once with HSE06 and twice with dielectric-dependent PBE0, 6 runs (118 atoms): 219 to 574 s each on 16 vCPUs (AMD EPYC, Intel Xeon).", "melt and quench of the insulator on the channel with PET-MAD, 10 runs (277 atoms): 656 to 2,499 s each on 16 vCPUs (AMD EPYC, Intel Xeon).", "r²SCAN relaxation of the stack in our DFT code, 10 runs (277 atoms): 519 to 1,023 s each on 16 vCPUs (Intel Xeon)."]}